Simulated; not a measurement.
{"formula": "Y2Ni5Zn5", "space_group": "Pmmm", "property": "relaxed structure and formation energy", "method": {"name": "r²SCAN", "program": "dft", "known_error": "On alloys and other crystals with few anions or none in our tests, it missed measured formation enthalpies by 0.05 eV per atom and volumes by 1.5% on average. Its competing phases and elements may have used any of our builds. Put on one zero, their energies agreed within 0.13 meV per atom in nine of ten, but about one magnetic run in fifty ended in another state."}, "notes": ["A learned potential took the relaxation's first steps, and DFT finished it. No distortion of lower symmetry was looked for, except any that an order of spins or orbitals brings, so the crystal may be unstable against one.", "The hull is built from a list of measured and predicted phases of these elements, in the same method. Most of those were relaxed by a learned potential and then loosely by DFT, which in a few left the potential's cell as it was.", "In our tests the cohesive energies of 22 transition metals missed by 0.4 eV per atom on average, and a compound carries its elements' errors in proportion.", "The states at the Fermi level are averaged over about 0.1 eV.", "A label such as Y1 counts that element's sites, in the structure's order.", "The formation energy is relative to hcp Y (ferromagnetic in r²SCAN, unlike the real metal; the moments lower that metal by about 40 meV per Y atom), ferromagnetic fcc Ni and hcp Zn."], "structure": {"cell": {"a": 3.903, "b": 5.121, "c": 8.831}, "sites": [["Y", "1a", 0, 0, 0], ["Y", "1g", 0, 0.5, 0.5], ["Ni", "1d", 0.5, 0, 0.5], ["Ni", "4v", 0.5, 0.2473, 0.2517], ["Zn", "1f", 0.5, 0.5, 0], ["Zn", "2q", 0, 0, 0.3335], ["Zn", "2r", 0, 0.5, 0.1764]], "relaxed_in": "r²SCAN", "before_relaxation": {"source": "a calculated one from the Alexandria database", "space_group": "Pmmm", "cell": {"a": 3.984, "b": 5.151, "c": 8.913}, "sites": [["Y", "1a", 0, 0, 0], ["Y", "1g", 0, 0.5, 0.5], ["Ni", "1d", 0.5, 0, 0.5], ["Ni", "4v", 0.5, 0.2488, 0.2532], ["Zn", "1f", 0.5, 0.5, 0], ["Zn", "2q", 0, 0, 0.333], ["Zn", "2r", 0, 0.5, 0.1751]]}}, "values": {"formation_energy_eV_per_atom": -0.36, "energy_above_hull_meV_per_atom": 36, "cohesive_energy_eV_per_atom": 3.6, "band_gap_eV": 0.0, "states_at_fermi_level_per_eV_per_atom": 0.54, "unenhanced_sommerfeld_coefficient_mJ_per_K2_per_mol_of_atoms": 1.26, "density_g_per_cm3": 7.51, "volume_Å3_per_atom": 14.71, "magnetic_order": "none", "dimensions_of_bonding": 3, "is_polar": false, "nearest_neighbours_Å": {"Ni–Zn": 2.43, "Zn–Zn": 2.5, "Y–Zn": 2.86}, "neighbours": {"Y1": "10 Zn (2 at 2.95, 4 at 3.00 and 4 at 3.22 Å) and 8 Ni at 3.22 Å", "Y2": "6 Zn (2 at 2.86 and 4 at 2.95 Å) and 12 Ni (8 at 3.21 and 4 at 3.22 Å)", "Ni1": "4 Zn at 2.44 Å, 4 Ni at 2.53 Å and 4 Y at 3.22 Å [icosahedron]", "Ni2": "5 Zn (2 at 2.43, 2 at 2.44 and 1 at 2.57 Å), 3 Ni (2 at 2.53 and 1 at 2.59 Å) and 4 Y (2 at 3.21 and 2 at 3.22 Å) [icosahedron]", "Zn1": "4 Zn at 2.50 Å, 4 Ni at 2.57 Å and 4 Y at 3.22 Å [icosahedron]", "Zn2": "6 Ni at 2.44 Å, 3 Zn (2 at 2.91 and 1 at 2.94 Å) and 3 Y at 2.95 Å", "Zn3": "4 Ni at 2.43 Å, 4 Zn (2 at 2.50 and 2 at 2.91 Å) and 3 Y (1 at 2.86 and 2 at 3.00 Å)"}, "shortest_distances_of_other_pairs_Å": {"Y–Y": 3.9}, "lowest_mixture_of_other_formulas": [{"formula": "YNi3Zn2", "space_group": "Cmmm", "share_of_atoms": 0.5, "formation_energy_eV_per_atom": -0.386, "structure_is_by_analogy": true}, {"formula": "YNi2Zn3", "space_group": "P6/mmm", "share_of_atoms": 0.5, "formation_energy_eV_per_atom": -0.407, "structure_is_by_analogy": true}], "energy_above_that_mixture_meV_per_atom": 36}, "notes_on_the_results": {"notes": ["Another structure of this formula, one built by analogy with a form of Dy₂Ni₅Zn₅, in space group Pmmm too but with its atoms arranged differently, lies 35 meV per atom below the crystal. That structure has a formation energy of −0.395 eV per atom and 14.7 Å³ per atom, and is listed with 12 atoms in its primitive cell. On its own mesh of k-points, that structure's gap is zero in r²SCAN.", "No lower state came from starting with parallel or opposed spins."]}, "run_times": {"relaxation_and_ground_state": ["The learned potential PET-OMat, first guess at the structure, which DFT may not use (12 atoms): 8 s on 4 vCPUs (AMD EPYC).", "r²SCAN single point, 9 runs (12 atoms): from 17 s (180 k-points, light settings) to 61 s (180 k-points, spin-polarised, light settings) on 4 vCPUs (Intel Xeon), summing to 5.2 min.", "r²SCAN single point, 3 runs (24 atoms, spin-polarised, light settings): from 27 s to 58 s (both of those: 96 k-points) on 16 vCPUs (Intel Xeon), summing to 1.9 min.", "r²SCAN relaxation, 2 runs (12 atoms): 20 s (504 k-points, 4 steps) and 22 s (210 k-points, 6 steps) on 16 vCPUs (Intel Xeon).", "r²SCAN single point with band energies (12 atoms, 252 k-points, bands at 236 k-points): 25 s on 16 vCPUs (AMD EPYC).", "Together these used 69 vCPU-minutes."]}}